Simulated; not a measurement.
{"property": "capture of carriers at a defect's level", "host": "monoclinic ZrO₂", "formula": "ZrO2", "space_group": "P2_1/c", "defect": "Au on a site of Zr", "symbol": "Au_Zr", "level": "(-2/-3)", "method": "Every value is calculated by DFT, and not measured, in our plane-wave PAW DFT code. Each is under its method's name: the screened hybrid HSE06; DD-r²SCAN, which is r²SCAN with a share of 1/ε∞ = 0.206 of unscreened exact exchange; the middle-range hybrid HISS; or plain r²SCAN, whose gap is too narrow. The cell has 144 sites, on r²SCAN's lattice, with one mean-value k-point and smooth cutoffs centred on 510 eV (HSE06 and HISS) and 540 eV (DD-r²SCAN and r²SCAN). Each charge's start came from a search of many sites, shapes and spins in r²SCAN and HSE06. HSE06 relaxed those starts. To find two states that a downhill path joins, one charge's structure is then given the other charge and relaxed. Each method relaxed both states at those spins, and followed each along the line through the minima, with closed shells kept unpolarised. Lower electronic states were searched for at both minima's structures, and not at the other points. The points take a looser SCF tolerance than the default, which moved a test's energy by under 0.2 meV. Where the carrier leaves its orbital on the defect, the difference of the two curves is extended as a straight line. Levels have Kumagai and Oba's correction (Phys. Rev. B 89, 195205), and count from that method's own band edges. The ions beyond the cell are added, as a second vibration that a point charge displaces, to the relaxation energies, Huang–Rhys factors, light, barriers and cross-sections. Cross-sections follow Alkauskas, Yan and Van de Walle (Phys. Rev. B 90, 075202), on each method's anharmonic curves. All take HSE06's electron–phonon coupling with the bands within 26 meV of the edge, uncorrected for the cell's charge, and a point charge's Sommerfeld factor at HSE06's harmonic mean mass. That analysis is by our own code. There is no spin–orbit coupling, dispersion term, vibrational entropy or narrowing of the gap by vibrations.", "lab_check": {"result": "This kind missed most of the marks that were set before it was compared with measurements. Only its levels passed. The figures are HSE06's, mostly for Si, Ge and GaN, and no gate oxide or silicon nitride was checked.", "levels": "Passed in HSE06 and DD-r²SCAN, and missed in the other two. 55 of 57 were found, and missed by 0.13 eV on average (10% of the gap), and by up to 0.67. DD-r²SCAN's missed by 0.13, HISS's by 0.18 and r²SCAN's by 0.28. Differences within a host missed by 0.14 eV, which is 90% of their mean size, though those over 0.2 eV had the right sign in 93% of pairs. The only three in oxides (Ga₂O₃ and ZnO) were all about 0.4 eV too shallow (34 to 71% of their depth). HSE06's gaps of GaN and AlN are 8% too narrow, and the other hybrids' 5 to 16% too wide. Oxides' gaps may be further off.", "relaxation_energies": "Missed. 20 were too large by 0.17 eV on average (53% of the measured mean), as an offset and not a factor, and the other hybrids' were larger still. In GaN about 0.07 eV of that comes from how the measured ones are defined. Changes within a host were good to 28%, and those over 0.1 eV had the right sign in 96% of pairs. Ten phonon energies were 37% too low, largely as they leave out the ions beyond the cell.", "light": "Missed. All 16 energies were too low, by 0.45 eV on average (17%; DD-r²SCAN's missed by 12% and HISS's by 11%) and by up to 1.3 in ZnO, though changes over 0.2 eV within a host all had the right sign. Ten widths in GaN were within 11% on average, but their order was unreliable.", "cross_sections": "Missed badly. 30 of 44 got a value. The 16 that release under three times their relaxation energy were off by a median factor of 10, and by up to 10⁵. The other 14 were off by a median factor of about 6,000, and by up to 10¹⁰ or more, nearly all too low, as were all 7 at attractive centres.", "barriers": "Missed. The cross-sections' own had a value for only 11, which missed by 0.02 eV on average, or as much as their size. Of the 16 classical barriers on the curves, 8 were under 0.1 eV, and the rest were 0.12 to 2.3 eV. So a high barrier or a small cross-section here doesn't show that the real capture is slow."}, "known_error": "A random sample, of 69 levels of 25 defects, was repeated in HSE06 in a cell about twice as large, at one k-point. In gaps over 2 eV the levels moved by 0.3% of the gap on average, the relaxation energies by 1.5% of their mean and the barriers by 5% of theirs. In narrower gaps those were 1.3%, 7% and 27%, the last mostly in a few cases. Cross-sections typically moved under twofold, but at worst by over 10⁵ (in Ge). By the later, fuller set of those repeats, about one in nine distances between the minima, and one in seven Huang–Rhys factors, moved by 10% or more. Searching 26 crossings in all coordinates changed their barriers by about 20% of their mean, and lowered 5 by over 0.1 eV. In a small cell, VASP's HSE06 repeated 172 sums of the two relaxation energies to 0.3% of their mean in the wider gaps, and to 0.5% in the narrower. In one more it ended in another electronic state, and was 55% higher. A barrier that rests on an extended curve is rough. Searching 47 defects again, with three times the random moves, found a state that was over 0.1 eV lower at 5 of their 154 stable charges (3%), all in oxides.", "definitions": "Q is the mass-weighted distance along the straight line from the higher charge's minimum (x = 0) to the lower's (x = 1). A charge's relaxation energy is its energy at the other's structure above its own minimum. Its phonon energy is from the cell's curvature along Q about that minimum, and its Huang–Rhys factor counts the phonons in its relaxation. A barrier on the curves is the least classical energy at which the two states meet, with the carrier at its band's edge. Tunnelling or a crossing off the line can make a real activation energy far lower, and a repulsive centre's field adds to it. Marcus's is (released − λ)²/4λ, for the mean relaxation energy λ, where the two are within twofold. A capture is inverted if it releases more than the final charge's relaxation energy. Light's energies are vertical ones, between the level and that band's edge. They're given where they lie in the gap and both charges keep the carrier on the defect, and don't show that it glows. A width is at half height, for a Gaussian. It takes one vibration along the line for all those in the cell, and so is narrower than they would give wherever soft and stiff ones both take part. A cross-section is for direct capture by many phonons alone, into one final structure, and is the coefficient over √(3kT/m), with the density-of-states mass. It leaves out capture through excited or hydrogen-like states, other vibrations, Auger capture and light, so a real one can be far larger. The carrier is taken to be in its band, though many oxides trap holes by themselves. A host's atom between the sites, with an empty site beside it, has sometimes just swung aside by about 1 Å, with its bonds whole. A small v is a vacancy.", "notes_with_values_in_HSE06_unless_they_name_another_method": ["In this host HSE06 traps a hole with no defect, about 0.18 eV from its band's edge. So a defect binds one only by as much as its level is deeper than that.", "Some of these results are doubtful; see the notes after them."], "band_gap_eV": {"HSE06": 5.29, "DD-r²SCAN": 6.01, "HISS": 6.14, "r²SCAN": 4.15}, "level_above_valence_band_eV": {"HSE06": 2.93, "DD-r²SCAN": 3.35, "HISS": 3.69, "r²SCAN": 2.18}, "distance_between_the_minima_u½Å": {"HSE06": 16.84, "DD-r²SCAN": 16.51, "HISS": 16.24, "r²SCAN": 16.59}, "longest_move_of_an_atom_Å": {"HSE06": 1.13, "DD-r²SCAN": 1.1, "HISS": 1.09, "r²SCAN": 1.1}, "part_of_each_relaxation_energy_from_ions_beyond_the_cell_eV": 0.27, "states": [{"charge": -2, "net_spin_μB": 1, "structure_in_HSE06": "One Au lies on a 7-fold site of Zr, with 7 O at 2.09 to 2.70 Å.", "relaxation_energy_eV": {"HSE06": 1.62, "DD-r²SCAN": 1.72, "HISS": 1.89, "r²SCAN": 1.41}, "phonon_energy_meV": {"HSE06": 16, "DD-r²SCAN": 16, "HISS": 16, "r²SCAN": 16}, "Huang_Rhys_factor": {"HSE06": 90.0, "DD-r²SCAN": 94.0, "HISS": 110.0, "r²SCAN": 74.0}}, {"charge": -3, "net_spin_μB": 0, "structure_in_HSE06": "One Au lies between the sites, with 2 O at 1.98 to 2.00 Å and 1 Zr at 2.85 Å. A 7-fold site of Zr is empty, 1.23 Å from the Au.", "relaxation_energy_eV": {"HSE06": 1.71, "DD-r²SCAN": 1.72, "HISS": 1.75, "r²SCAN": 1.62}, "phonon_energy_meV": {"HSE06": 17, "DD-r²SCAN": 18, "HISS": 17, "r²SCAN": 19}, "Huang_Rhys_factor": {"HSE06": 86.0, "DD-r²SCAN": 85.0, "HISS": 89.0, "r²SCAN": 75.0}}], "electron_capture": {"reaction": "Au_Zr(-2) + e⁻ → Au_Zr(-3)", "centre": "repulsive", "energy_released_eV": {"HSE06": 2.36, "DD-r²SCAN": 2.66, "HISS": 2.45, "r²SCAN": 1.97}, "barrier_on_the_curves_eV": {"HSE06": "not found, as the level stops moving", "DD-r²SCAN": "not found, as the level stops moving", "HISS": "not found, as the level stops moving"}, "Marcus's_barrier_eV": {"HSE06": 0.07, "DD-r²SCAN": 0.13, "HISS": 0.05, "r²SCAN": 0.04}, "emitted_light_eV": {"HSE06": 0.65, "DD-r²SCAN": 0.93, "HISS": 0.7, "r²SCAN": 0.36}, "absorbed_light_that_frees_the_carrier_eV": {"HSE06": 3.98, "DD-r²SCAN": 4.37, "HISS": 4.34, "r²SCAN": 3.38}, "doubts_on_the_cross_section": "The coupling along the line is very weak, as it is where symmetry forbids it, so other vibrations, or a band just past the edge, may carry the capture.", "direct_multiphonon_cross_section_at_300_K_cm²": {"r²SCAN": 8.8e-22}, "in_HSE06": {"coupling_eV_per_u½Å": 0.0006, "coupling_taken_at": "Au_Zr(-3)", "Sommerfeld_factor_at_300_K": 0.00028}}, "hole_capture": {"reaction": "Au_Zr(-3) + h⁺ → Au_Zr(-2)", "centre": "attractive", "energy_released_eV": {"HSE06": 2.93, "DD-r²SCAN": 3.35, "HISS": 3.69, "r²SCAN": 2.18}, "Marcus's_barrier_eV": {"HSE06": 0.24, "DD-r²SCAN": 0.39, "HISS": 0.48, "r²SCAN": 0.07}, "emitted_light_eV": {"HSE06": 1.31, "DD-r²SCAN": 1.64, "HISS": 1.8, "r²SCAN": 0.77}, "its_width_at_0_K_eV": {"HSE06": 0.38, "DD-r²SCAN": 0.38, "HISS": 0.39, "r²SCAN": 0.37}, "absorbed_light_that_frees_the_carrier_eV": {"HSE06": 4.64, "DD-r²SCAN": 5.08, "HISS": 5.44, "r²SCAN": 3.8}, "doubts_on_the_cross_section": "With the coupling at Au_Zr(-3) instead, HSE06 gives 6.1e-22 cm². An attractive centre often captures much faster through its hydrogen-like states. A value over 1.3e-14 cm² passes what s-wave scattering allows at 300 K, so it only shows that the capture is very fast.", "direct_multiphonon_cross_section_at_300_K_cm²": {"HSE06": 1.2e-17, "DD-r²SCAN": 1.9e-20, "HISS": 1.2e-21, "r²SCAN": 7e-14}, "its_range_among_the_hybrids_in_decades": 4.0, "in_HSE06": {"coupling_eV_per_u½Å": 0.038, "coupling_taken_at": "Au_Zr(-2)", "Sommerfeld_factor_at_300_K": 39.0, "coefficient_at_300_K_cm³_per_s": 7.6e-11, "cross_section_cm²": {"150 K": 8.7e-18, "450 K": 3e-17}, "its_activation_energy_near_300_K_eV": 0.04}}, "agreement_between_methods": {"the_level_lies": {"in the gap's upper half": "HSE06, DD-r²SCAN, HISS and r²SCAN"}, "the_electron's_capture_is": {"inverted": "HSE06, DD-r²SCAN, HISS and r²SCAN"}, "the_hole's_capture_is": {"inverted": "HSE06, DD-r²SCAN, HISS and r²SCAN"}, "range_of_λ_among_the_hybrids_as_percent_of_its_mean": 9}, "atoms_in_HSE06": {"orbital_that_takes_the_carrier": "By Löwdin's projections at x = 0.5 and one k-point, which can make like atoms differ, it has 52% on Au1 (mostly d), 12% on O3 (mostly p), 12% on O1 (mostly p) and 7% on O2 (mostly p), and 1% on the half of the atoms that is furthest from the defect.", "bonds_and_near_distances_that_change_most_Å_from_-2_to_-3": ["O5–Au1 2.467 → 3.533", "Zr1–O1 3.849 → 2.992", "O6–Au1 2.489 → 3.338", "O2–Au1 2.181 → 2.728", "O3–Au1 2.188 → 2.680", "O4–Au1 2.385 → 1.982"], "columns": "atom | place at x = 0, in Å from the defect's middle | move to x = 1, in Å | moments at x = 0 and 1, in μB | Bader charges likewise", "nearest_atoms": ["Au1 | 0.00 0.00 0.00 | -1.06 -0.06 0.39 | 0.57 0.00 | 1.01 0.44", "O1 | -1.85 0.95 -0.23 | 0.42 0.67 -0.40 | 0.13 0.00 | -1.21 -1.19", "O2 | 0.81 1.33 1.53 | 0.05 0.10 0.10 | 0.07 0.00 | -1.29 -1.33", "O3 | -0.73 -0.90 -1.86 | 0.05 0.03 -0.28 | 0.12 0.00 | -1.23 -1.27", "O5 | 1.79 -1.37 -0.99 | 0.06 -0.06 -0.07 | 0.05 0.00 | -1.34 -1.35", "O6 | 1.43 1.59 -1.28 | -0.03 -0.08 0.04 | 0.00 0.00 | -1.33 -1.32", "Zr1 | 0.52 2.89 -2.56 | 0.01 -0.05 0.03 | 0.00 0.00 | 2.71 2.72"]}, "curves_in_HSE06": {"columns": "x | Q in u½Å | the cell's energy in eV above its own minimum, of Au_Zr(-2) | of Au_Zr(-3). Brackets mark a point that the curve leaves out, as one charge's electrons are changing their state there or before it, and a dash one that wasn't obtained.", "points": ["-0.51 | -8.63 | 2.579 | (3.622)", "-0.38 | -6.39 | 1.403 | 2.653", "-0.25 | -4.28 | 0.613 | 2.007", "-0.13 | -2.27 | 0.166 | 1.624", "0.00 | 0.00 | 0.000 | 1.439", "0.10 | 1.68 | 0.079 | 1.434", "0.20 | 3.37 | 0.291 | 1.495", "0.30 | 5.05 | 0.583 | 1.560", "0.40 | 6.74 | 0.881 | 1.559", "0.50 | 8.42 | 1.104 | 1.429", "0.60 | 10.10 | 1.197 | 1.154", "0.70 | 11.79 | 1.177 | 0.777", "0.80 | 13.47 | 1.136 | 0.394", "0.90 | 15.16 | 1.169 | 0.107", "1.00 | 16.84 | 1.346 | 0.000", "1.23 | 20.72 | 2.425 | 0.587", "1.36 | 22.94 | 3.382 | 1.357", "1.52 | 25.63 | (4.517) | 2.523"]}, "host_crystal": {"primitive_cell_Å": ["5.1534 0.0000 -0.0098", "0.0000 5.2249 0.0000", "-0.8617 0.0000 5.2606"], "supercell_matrix": [[-1, -2, -1], [1, -2, 1], [-2, 1, 1]], "nearest_image_Å": 12.5, "means_over_directions_in_r²SCAN": {"optical_permittivity": 4.86, "static_permittivity": 20.1, "mean_longitudinal_optical_phonon_meV": 87}, "masses_of_one_band_and_valley_in_HSE06": {"electron": {"density_of_states": 3.1, "harmonic_mean": 1.4}, "hole": {"density_of_states": 3.3, "harmonic_mean": 2.6}}}, "notes_on_the_results": {"notes_with_values_in_HSE06_unless_they_name_another_method": ["This Au_Zr(-2) lies 0.44 eV above the lowest that was found at that charge, and so is metastable. The level between the two charges' lowest states is at 3.37 eV from the valence band's edge.", "In Au_Zr(-3), Au has left its site.", "In HSE06, DD-r²SCAN and HISS the level stops moving along the line before it reaches the conduction band. An excited state, which an extended curve may follow, or other motions could still take it there, so this doesn't show that electrons are captured slowly.", "In HSE06, DD-r²SCAN and r²SCAN a curve has a hump between the minima, so the straight line is a poor path, and its barriers, phonon energies and cross-sections may be far off.", "In HISS an atom moves by over 0.6 Å, so one straight vibration describes the change only roughly."]}, "run_times": ["HSE06 relaxation and search for lower electronic states in our DFT code, 4 runs (144 atoms): 23 to 38 s each on one H100.", "HSE06 in our DFT code: both charges' relaxations, the points of both curves, and the searches for lower electronic states (144 atoms): 250 s on one H100.", "HSE06 relaxation of the perfect supercell, and band edges in the primitive cell, in our DFT code (144 atoms): 16 s on one H200.", "HSE06 electron–phonon couplings with the band edges in our DFT code (144 atoms): 132 s on one H100.", "DD-r²SCAN in our DFT code: both charges' relaxations, the points of both curves, and the searches for lower electronic states (144 atoms): 316 s on one H100.", "DD-r²SCAN relaxation of the perfect supercell, and band edges in the primitive cell, in our DFT code (144 atoms): 24 s on one H200.", "HISS in our DFT code: both charges' relaxations, the points of both curves, and the searches for lower electronic states (144 atoms): 313 s on one H100.", "HISS relaxation of the perfect supercell, and band edges in the primitive cell, in our DFT code (144 atoms): 33 s on one H200.", "r²SCAN in our DFT code: both charges' relaxations, the points of both curves, and the searches for lower electronic states (144 atoms): 1,053 s on 32 vCPUs (AMD EPYC 9755).", "r²SCAN relaxation of the perfect supercell, and band edges in the primitive cell, in our DFT code (144 atoms): 12 s on 32 vCPUs (AMD EPYC)."]}